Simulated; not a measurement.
{"formula": "K3BiTe3", "space_group": "P2_13", "property": "refractive index and optical absorption", "method": {"name": "r²SCAN with spin–orbit coupling, by independent particles, with the shift that would give HSE06's gap without the coupling, and without excitons, local fields or phonons", "program": "dft", "known_error": "In our tests it missed 15 measured gaps of compounds of Tl, Pb or Bi by 0.4 eV on average, mostly too low, and eight refractive indices were 4% too high."}, "notes": ["Each transition is smeared by 0.1 eV, which limits how well an onset is placed.", "The remaining notes are on the crystal's structure and ground state.", "Without spin–orbit coupling, the gap in r²SCAN+rVV10 of a compound of Pb, Bi or Po can be far wider than the real one, as it is in PbTe and Bi₂Te₃.", "With spin–orbit coupling a gap in r²SCAN+rVV10 is usually too narrow, so it needn't be nearer the real one than the gap without."], "caution": "Some of these results are doubtful; see the notes after them.", "structure": {"cell": {"a": 10.274}, "sites": [["K", "4a", 0.0737, 0.0737, 0.0737], ["K", "4a", 0.319, 0.319, 0.319], ["K", "4a", 0.8287, 0.8287, 0.8287], ["Bi", "4a", 0.5385, 0.5385, 0.5385], ["Te", "12b", 0.0014, 0.729, 0.1196]], "relaxed_in": "r²SCAN+rVV10", "starting_structure": "a measured one from the Crystallography Open Database"}, "values": {"refractive_index_at_long_wavelengths": 2.49, "electronic_permittivity": 6.19, "refractive_index_at_589_nm": 2.99, "abbe_number": null, "onset_of_direct_absorption_at_1_per_μm_eV": 1.79, "onset_above_band_gap_eV": 0.07, "onset_of_direct_absorption_at_10_per_μm_eV": 1.93, "direct_absorption_at_589_nm_per_μm": 20, "efficiency_of_an_ideal_solar_cell_0.5_μm_thick_by_direct_absorption_percent": 25.8}, "ground_state": {"method": "r²SCAN+rVV10", "program": "dft", "energy_above_hull_meV_per_atom": 0, "magnetic_order": "none"}, "notes_on_the_results": {"notes": ["Every transition is moved up by 0.38 eV, which without the coupling would make the least direct gap 2.17 eV, as in HSE06. The coupling narrows r²SCAN's least direct gap by 0.38 eV, to 1.42 eV, which the shift makes 1.79 eV. It narrows r²SCAN's band gap by 0.43 eV, and the same change turns the 2.15 eV in HSE06 into 1.72 eV.", "Up to 9 eV, the mean ε₂, smoothed by 0.1 eV, has peaks of 5.1 at 2.1 eV, 4.7 at 4.3 eV and 7.7 at 5.9 eV.", "Light of 589 nm lies above the direct gap, so the index there is the real part of a complex one, which we haven't tested and which can change fast with the wavelength. The index doesn't rise from 656 nm to 486, where it is 3.29 and 2.63, so it has no Abbe number.", "Sunlight (AM1.5G) offers 21.9 mA/cm² above the band gap of 1.72 eV, of which a film 500 nm thick on a mirror, with no reflection at its front, absorbs 19.8 by direct transitions. With only the radiative loss of a perfect absorber with that gap, a film's efficiency would be 25.8%.", "Without the coupling, by the same functional and shift, absorption would reach 1 per μm at 2.17 eV, which is 0.02 eV above its band gap of 2.15 eV; the index at 589 nm would be 3.07; a film's efficiency would be 18.7%.", "The remaining notes are on the crystal's structure and ground state.", "The ground state's band edges weren't searched for again with spin–orbit coupling, so its gap with that may be too wide."]}, "run_times": {"this_property": ["r²SCAN single point (28 atoms, 3×3×3 k-mesh): 33 s on 4 vCPUs (AMD EPYC).", "r²SCAN single point (28 atoms, 54 k-points): 16 s on 16 vCPUs (AMD EPYC).", "r²SCAN single point with band energies, 4 runs (28 atoms, 3×3×3 k-mesh): from 14 s (bands at 4 k-points) to 34 s (bands at 19 k-points) on 16 vCPUs (AMD EPYC), summing to 1.8 min.", "HSE06 single point with band energies (28 atoms, 2×2×2 k-mesh, bands at 3 k-points): 2.1 min on 32 vCPUs (AMD EPYC).", "r²SCAN+SOC single point with band energies (28 atoms, 3×3×3 k-mesh, with a search for the band edges over many further k-points): 51 s on 16 vCPUs (AMD EPYC).", "r²SCAN+SOC single point with independent-particle optics (28 atoms, 3×3×3 k-mesh, 9×9×9 k-mesh for the optics, 722 bands): 18 min on 16 vCPUs (AMD EPYC).", "r²SCAN single point with independent-particle optics (28 atoms, 3×3×3 k-mesh, 9×9×9 k-mesh for the optics, 361 bands): 3.1 min on 16 vCPUs (AMD EPYC).", "r²SCAN single point with independent-particle optics (28 atoms, 3×3×3 k-mesh, 361 bands, k·p interpolation between the k-points): 2.7 min on 4 vCPUs (Intel Xeon).", "Together these used 7.7 vCPU-hours."]}}